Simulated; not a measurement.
{"formula": "Y3Pd2Ge4", "space_group": "C2/m", "property": "relaxed structure and formation energy", "method": {"name": "r²SCAN", "program": "dft", "known_error": "On alloys and other crystals with few anions or none in our tests, it missed measured formation enthalpies by 0.05 eV per atom and volumes by 1.5% on average. Its competing phases and elements may have used any of our builds. Put on one zero, their energies agreed within 0.13 meV per atom in nine of ten, but about one magnetic run in fifty ended in another state."}, "notes": ["The hull is built from a list of measured and predicted phases of these elements, in the same method. Most of those were relaxed by a learned potential and then loosely by DFT, which in a few left the potential's cell as it was.", "In our tests the cohesive energies of 22 transition metals missed by 0.4 eV per atom on average, and a compound carries its elements' errors in proportion.", "The states at the Fermi level are averaged over about 0.1 eV.", "A label such as Y1 counts that element's sites, in the structure's order.", "The formation energy is relative to hcp Y (ferromagnetic in r²SCAN, unlike the real metal; the moments lower that metal by about 40 meV per Y atom), fcc Pd (ferromagnetic in r²SCAN, unlike the real metal; the moments lower that metal by about 10 meV per Pd atom) and diamond Ge.", "Our list of phases has no other structure of this formula, so none was compared."], "values": {"formation_energy_eV_per_atom": -0.929, "energy_above_hull_meV_per_atom": 22, "cohesive_energy_eV_per_atom": 4.94, "band_gap_eV": 0.0, "states_at_fermi_level_per_eV_per_atom": 0.32, "unenhanced_sommerfeld_coefficient_mJ_per_K2_per_mol_of_atoms": 0.76, "density_g_per_cm3": 7.08, "volume_Å3_per_atom": 20.06, "magnetic_order": "none", "dimensions_of_bonding": 3, "is_polar": false, "nearest_neighbours_Å": {"Pd–Ge": 2.51, "Y–Ge": 2.91}, "neighbours": {"Y1": "8 Ge (4 at 3.03, 2 at 3.15 and 2 at 3.34 Å)", "Y2": "8 Ge at 2.91 to 3.50 Å, 4 Pd (1 at 3.01, 2 at 3.04 and 1 at 3.30 Å) and 1 Y at 3.54 Å", "Pd": "4 Ge (2 at 2.51, 1 at 2.52 and 1 at 2.70 Å), 4 Y (1 at 3.01, 2 at 3.04 and 1 at 3.30 Å) and 2 Pd at 3.13 Å", "Ge1": "3 Pd (2 at 2.51 and 1 at 2.70 Å), 1 Ge at 2.67 Å and 5 Y (2 at 3.00 and 3 at 3.15 Å) [1 more Y at 3.50 Å]", "Ge2": "1 Pd at 2.52 Å, 2 Ge at 2.65 Å and 6 Y at 2.91 to 3.34 Å"}, "lowest_mixture_of_other_formulas": [{"formula": "Y5Pd4Ge6", "space_group": "Immm", "share_of_atoms": 0.802, "formation_energy_eV_per_atom": -1.002, "structure_is_by_analogy": true}, {"formula": "Y2Ge3", "space_group": "Fmmm", "share_of_atoms": 0.123, "formation_energy_eV_per_atom": -0.826, "structure_is_from": "our own calculations"}, {"formula": "Y2PdGe6", "space_group": "Cmce", "share_of_atoms": 0.074, "formation_energy_eV_per_atom": -0.611, "structure_is_by_analogy": true}], "energy_above_that_mixture_meV_per_atom": 22}, "structure": {"cell": {"a": 10.789, "b": 4.257, "c": 8.255, "beta": 107.71}, "sites": [["Y", "2a", 0, 0, 0], ["Y", "4i", 0.3718, 0, 0.3059], ["Pd", "4i", 0.3125, 0, 0.64], ["Ge", "4i", 0.0769, 0, 0.4004], ["Ge", "4i", 0.2911, 0, 0.9356]], "relaxed_in": "r²SCAN", "before_relaxation": {"source": "a calculated one from the Alexandria database", "space_group": "C2/m", "cell": {"a": 10.831, "b": 4.285, "c": 8.307, "beta": 108.01}, "sites": [["Y", "2a", 0, 0, 0], ["Y", "4i", 0.3721, 0, 0.305], ["Pd", "4i", 0.3129, 0, 0.6398], ["Ge", "4i", 0.0765, 0, 0.3994], ["Ge", "4i", 0.2921, 0, 0.9352]]}}, "notes_on_the_results": {"notes": ["DFT reaches this structure both by itself and after a learned potential has taken the relaxation's first steps. No distortion of lower symmetry was looked for, except any that an order of spins or orbitals brings, so the crystal may be unstable against one.", "No lower state came from starting with parallel spins."]}, "run_times": {"relaxation_and_ground_state": ["The learned potential PET-MAD, first guess at the structure, which DFT may not use (9 atoms): 10 s on 4 vCPUs (Intel Xeon).", "r²SCAN single point, 3 runs (9 atoms): from 11 s (192 k-points, light settings) to 13 s (60 k-points, spin-polarised) on 4 vCPUs (AMD EPYC), summing to 36 s.", "r²SCAN single point, 3 runs (9 atoms): from 8 s to 10 s (both of those: 192 k-points, spin-polarised, light settings) on 16 vCPUs (AMD EPYC), summing to 27 s.", "r²SCAN relaxation, 2 runs (9 atoms): 9 s (100 k-points, 4 steps) and 27 s (240 k-points, 13 steps) on 16 vCPUs (AMD EPYC).", "r²SCAN single point with band energies (9 atoms, 240 k-points, bands at 369 k-points): 14 s on 16 vCPUs (AMD EPYC).", "Together these used 24 vCPU-minutes."]}}